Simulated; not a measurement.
{"series": "Wet etching by Cl₂, as an oxidant, with 3 further water molecules: Si–SiH₃, with H or OH on the centre", "what_changes": "the number of OH groups on the centre", "about": "These values are gathered from the members' own records, and the series may have further members that aren't given here. A pair of members is compared in the methods that have both. The methods disagree on it if two put it in opposite orders, each by more than any stated margin, and it's otherwise too close to tell if one is within that margin. Signs are counted likewise. A percentage is null where the mean size is within the margin. Agreement between methods doesn't show that they're right.", "quantities": [{"quantity": "the free-energy barrier at 25 °C, in kJ/mol, as the largest rise from the separate reactants, their complex or an intermediate", "methods_and_checks": ["Each cluster is a free molecule, whose name gives the bond that breaks after a dash, or as atoms 1 and 2 of its SMILES, and one step's rate isn't a film's etch rate. The functionals' values are def2-TZVPD single points by PySCF 2.15.1, in SMD water unless another continuum is named, on B3LYP-D4's structures, which a learned potential proposed, and with B3LYP-D4's vibrations. Any CCSD(T) is Psi4 1.11's DLPNO, with MP2's correction to the basis limit and ωB97M-V's solvation. The separate reactants are the cluster alone, and the etchant with its waters, each at 1 mol/L but for water, which is pure. Every method's barrier is along the path whose top is the lowest found by ωB97M-V, though it may start from a minimum beside that path, and every method's highest free energy is on that same path, which needn't be the lowest by the other methods. These calculations missed their check against measurements. ωB97M-V's barriers are 13 kJ/mol (17%) off on average for molecules in water, and order 49 of 53 clearly different pairs rightly, but its differences are about as far off as the measured ones are large. Against films' etch rates it's 27 kJ/mol (30%) off for Si, Ge and their compounds, and 44 (54%) too low for metals' oxides. It orders only 24 of 35 clear pairs of films rightly, and wrongly makes nitride faster than silica in dilute HF, and Ge slower than Si in H₂O₂.", "The products' complex is the lowest oxidised form that was found, which may lie further steps beyond the last saddle."], "members": [{"member": "SiH₃–SiH₃", "note": "Oxidation in one step.", "ωB97M-V": 98.9, "PBE0-D3(BJ)": 83.6, "r²SCAN-D4": 77.8, "LC-ωPBE-D3(BJ)": 109.9, "CCSD(T)": 101.4, "ωB97M-V in C-PCM": 101.3}, {"member": "Si(OH)₃–SiH₃", "note": "Oxidation in one step.", "ωB97M-V": 84.5, "PBE0-D3(BJ)": 59.5, "r²SCAN-D4": 44.2, "LC-ωPBE-D3(BJ)": 97.3, "CCSD(T)": 85.0, "ωB97M-V in C-PCM": 85.1}], "agreement": {"margin": 4.0, "all methods": {"on_each_member's_sign": {"agree": 2, "disagree": 0}, "on_each_pair's_order": {"agree": 1, "disagree": 0}}, "PBE0-D3(BJ) against ωB97M-V": {"on_each_member's_sign": {"agree": 2, "disagree": 0}, "on_each_pair's_order": {"agree": 1, "disagree": 0}, "mean_difference": -20.2, "mean_absolute_difference_as_percent_of_the_mean_size": 22.0, "mean_absolute_difference_in_changes_between_members_as_percent_of_their_mean_size": 67.4}, "r²SCAN-D4 against ωB97M-V": {"on_each_member's_sign": {"agree": 2, "disagree": 0}, "on_each_pair's_order": {"agree": 1, "disagree": 0}, "mean_difference": -30.7, "mean_absolute_difference_as_percent_of_the_mean_size": 33.5, "mean_absolute_difference_in_changes_between_members_as_percent_of_their_mean_size": 133.3}, "LC-ωPBE-D3(BJ) against ωB97M-V": {"on_each_member's_sign": {"agree": 2, "disagree": 0}, "on_each_pair's_order": {"agree": 1, "disagree": 0}, "mean_difference": 11.9, "mean_absolute_difference_as_percent_of_the_mean_size": 13.0, "mean_absolute_difference_in_changes_between_members_as_percent_of_their_mean_size": 12.5}, "CCSD(T) against ωB97M-V": {"on_each_member's_sign": {"agree": 2, "disagree": 0}, "on_each_pair's_order": {"agree": 1, "disagree": 0}, "mean_difference": 1.5, "mean_absolute_difference_as_percent_of_the_mean_size": 1.6, "mean_absolute_difference_in_changes_between_members_as_percent_of_their_mean_size": 13.9}, "ωB97M-V in C-PCM against ωB97M-V": {"on_each_member's_sign": {"agree": 2, "disagree": 0}, "on_each_pair's_order": {"agree": 1, "disagree": 0}, "mean_difference": 1.5, "mean_absolute_difference_as_percent_of_the_mean_size": 1.6, "mean_absolute_difference_in_changes_between_members_as_percent_of_their_mean_size": 12.5}}}, {"quantity": "the path's highest free energy above the separate reactants at 25 °C, in kJ/mol", "methods_and_checks": ["Each cluster is a free molecule, whose name gives the bond that breaks after a dash, or as atoms 1 and 2 of its SMILES, and one step's rate isn't a film's etch rate. The functionals' values are def2-TZVPD single points by PySCF 2.15.1, in SMD water unless another continuum is named, on B3LYP-D4's structures, which a learned potential proposed, and with B3LYP-D4's vibrations. Any CCSD(T) is Psi4 1.11's DLPNO, with MP2's correction to the basis limit and ωB97M-V's solvation. The separate reactants are the cluster alone, and the etchant with its waters, each at 1 mol/L but for water, which is pure. Every method's barrier is along the path whose top is the lowest found by ωB97M-V, though it may start from a minimum beside that path, and every method's highest free energy is on that same path, which needn't be the lowest by the other methods. These calculations missed their check against measurements. ωB97M-V's barriers are 13 kJ/mol (17%) off on average for molecules in water, and order 49 of 53 clearly different pairs rightly, but its differences are about as far off as the measured ones are large. Against films' etch rates it's 27 kJ/mol (30%) off for Si, Ge and their compounds, and 44 (54%) too low for metals' oxides. It orders only 24 of 35 clear pairs of films rightly, and wrongly makes nitride faster than silica in dilute HF, and Ge slower than Si in H₂O₂.", "The products' complex is the lowest oxidised form that was found, which may lie further steps beyond the last saddle."], "members": [{"member": "SiH₃–SiH₃", "ωB97M-V": 98.9, "PBE0-D3(BJ)": 83.6, "r²SCAN-D4": 77.8, "LC-ωPBE-D3(BJ)": 109.9, "CCSD(T)": 101.4, "ωB97M-V in C-PCM": 101.3}, {"member": "Si(OH)₃–SiH₃", "ωB97M-V": 84.5, "PBE0-D3(BJ)": 59.5, "r²SCAN-D4": 44.2, "LC-ωPBE-D3(BJ)": 97.3, "CCSD(T)": 85.0, "ωB97M-V in C-PCM": 85.1}], "agreement": {"margin": 4.0, "all methods": {"on_each_member's_sign": {"agree": 2, "disagree": 0}, "on_each_pair's_order": {"agree": 1, "disagree": 0}}, "PBE0-D3(BJ) against ωB97M-V": {"on_each_member's_sign": {"agree": 2, "disagree": 0}, "on_each_pair's_order": {"agree": 1, "disagree": 0}, "mean_difference": -20.2, "mean_absolute_difference_as_percent_of_the_mean_size": 22.0, "mean_absolute_difference_in_changes_between_members_as_percent_of_their_mean_size": 67.4}, "r²SCAN-D4 against ωB97M-V": {"on_each_member's_sign": {"agree": 2, "disagree": 0}, "on_each_pair's_order": {"agree": 1, "disagree": 0}, "mean_difference": -30.7, "mean_absolute_difference_as_percent_of_the_mean_size": 33.5, "mean_absolute_difference_in_changes_between_members_as_percent_of_their_mean_size": 133.3}, "LC-ωPBE-D3(BJ) against ωB97M-V": {"on_each_member's_sign": {"agree": 2, "disagree": 0}, "on_each_pair's_order": {"agree": 1, "disagree": 0}, "mean_difference": 11.9, "mean_absolute_difference_as_percent_of_the_mean_size": 13.0, "mean_absolute_difference_in_changes_between_members_as_percent_of_their_mean_size": 12.5}, "CCSD(T) against ωB97M-V": {"on_each_member's_sign": {"agree": 2, "disagree": 0}, "on_each_pair's_order": {"agree": 1, "disagree": 0}, "mean_difference": 1.5, "mean_absolute_difference_as_percent_of_the_mean_size": 1.6, "mean_absolute_difference_in_changes_between_members_as_percent_of_their_mean_size": 13.9}, "ωB97M-V in C-PCM against ωB97M-V": {"on_each_member's_sign": {"agree": 2, "disagree": 0}, "on_each_pair's_order": {"agree": 1, "disagree": 0}, "mean_difference": 1.5, "mean_absolute_difference_as_percent_of_the_mean_size": 1.6, "mean_absolute_difference_in_changes_between_members_as_percent_of_their_mean_size": 12.5}}}, {"quantity": "the free energy of the whole reaction with the neutral reagent, between separate molecules with no explicit water at 25 °C, in kJ/mol", "methods_and_checks": ["Each cluster is a free molecule, whose name gives the bond that breaks after a dash, or as atoms 1 and 2 of its SMILES, and one step's rate isn't a film's etch rate. The functionals' values are def2-TZVPD single points by PySCF 2.15.1, in SMD water unless another continuum is named, on B3LYP-D4's structures, which a learned potential proposed, and with B3LYP-D4's vibrations. Any CCSD(T) is Psi4 1.11's DLPNO, with MP2's correction to the basis limit and ωB97M-V's solvation. The separate reactants are the cluster alone, and the etchant with its waters, each at 1 mol/L but for water, which is pure.", "Against eight measured equilibria, ωB97M-V's net reactions are 28 kJ/mol (109%) too favourable for the four in which HF replaces a borate's OH, and 6 (47%) off on average for the rest."], "members": [{"member": "SiH₃–SiH₃", "ωB97M-V": -361.0, "PBE0-D3(BJ)": -344.1, "r²SCAN-D4": -354.2, "LC-ωPBE-D3(BJ)": -357.1, "CCSD(T)": -359.1, "ωB97M-V in C-PCM": -358.4}, {"member": "Si(OH)₃–SiH₃", "ωB97M-V": -391.3, "PBE0-D3(BJ)": -375.4, "r²SCAN-D4": -388.1, "LC-ωPBE-D3(BJ)": -387.7, "CCSD(T)": -389.5, "ωB97M-V in C-PCM": -389.5}], "agreement": {"margin": 4.0, "all methods": {"on_each_member's_sign": {"agree": 2, "disagree": 0}, "on_each_pair's_order": {"agree": 1, "disagree": 0}}, "PBE0-D3(BJ) against ωB97M-V": {"on_each_member's_sign": {"agree": 2, "disagree": 0}, "on_each_pair's_order": {"agree": 1, "disagree": 0}, "mean_difference": 16.4, "mean_absolute_difference_as_percent_of_the_mean_size": 4.4, "mean_absolute_difference_in_changes_between_members_as_percent_of_their_mean_size": 3.3}, "r²SCAN-D4 against ωB97M-V": {"on_each_member's_sign": {"agree": 2, "disagree": 0}, "on_each_pair's_order": {"agree": 1, "disagree": 0}, "mean_difference": 5.0, "mean_absolute_difference_as_percent_of_the_mean_size": 1.3, "mean_absolute_difference_in_changes_between_members_as_percent_of_their_mean_size": 11.9}, "LC-ωPBE-D3(BJ) against ωB97M-V": {"on_each_member's_sign": {"agree": 2, "disagree": 0}, "on_each_pair's_order": {"agree": 1, "disagree": 0}, "mean_difference": 3.75, "mean_absolute_difference_as_percent_of_the_mean_size": 1.0, "mean_absolute_difference_in_changes_between_members_as_percent_of_their_mean_size": 1.0}, "CCSD(T) against ωB97M-V": {"on_each_member's_sign": {"agree": 2, "disagree": 0}, "on_each_pair's_order": {"agree": 1, "disagree": 0}, "mean_difference": 1.85, "mean_absolute_difference_as_percent_of_the_mean_size": 0.5, "mean_absolute_difference_in_changes_between_members_as_percent_of_their_mean_size": 0.3}, "ωB97M-V in C-PCM against ωB97M-V": {"on_each_member's_sign": {"agree": 2, "disagree": 0}, "on_each_pair's_order": {"agree": 1, "disagree": 0}, "mean_difference": 2.2, "mean_absolute_difference_as_percent_of_the_mean_size": 0.6, "mean_absolute_difference_in_changes_between_members_as_percent_of_their_mean_size": 2.6}}}]}